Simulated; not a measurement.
{"formula": "W2MoTe2Se4", "space_group": "P3m1", "property": "relaxed structure and formation energy", "method": {"name": "r²SCAN+rVV10", "program": "our DFT code", "known_error": "On layered crystals in our tests, it missed measured formation enthalpies by 0.08 eV per atom and volumes by 1.9% on average. Its competing phases and elements may have used any of our builds. Put on one zero, their energies agreed within 0.13 meV per atom in nine of ten, but about one magnetic run in fifty ended in another state."}, "notes": ["A learned potential took the relaxation's first steps, and DFT finished it. No distortion of lower symmetry was looked for, except any that an order of spins or orbitals brings, so the crystal may be unstable against one.", "The values with spin–orbit coupling rest on a further run, with no atom moved. All the others leave it out. In our tests on six compounds, our DFT code and VASP differed by 0.01 eV per atom on average in the coupling's effect on the formation energy.", "The hull is built from a list of measured and predicted phases of these elements, in the same method. Most of those were relaxed by a learned potential and then loosely by DFT, which in a few left the potential's cell as it was.", "In our tests the cohesive energies of 22 transition metals missed by 0.4 eV per atom on average, and a compound carries its elements' errors in proportion.", "A label such as W1 counts that element's sites, in the structure's order.", "The formation energy is relative to bcc W, bcc Mo, trigonal Te and trigonal Se.", "Its two gaps alone don't show whether spin–orbit coupling has inverted the bands.", "Without spin–orbit coupling, a narrow gap in r²SCAN+rVV10 of a compound of Sb, Te, Hg or Tl can be too wide as well as too narrow.", "With spin–orbit coupling a gap in r²SCAN+rVV10 is usually too narrow, unless the bands are inverted, so it needn't be nearer the real one than the gap without."], "caution": "Some of these results are doubtful; see the notes after them.", "structure": {"cell": {"a": 3.376, "c": 20.884}, "sites": [["W", "1a", 0, 0, 0], ["W", "1a", 0, 0, 0.3604], ["Mo", "1b", "1/3", "2/3", 0.6714], ["Te", "1b", "1/3", "2/3", 0.0893], ["Te", "1b", "1/3", "2/3", 0.9106], ["Se", "1a", 0, 0, 0.5932], ["Se", "1a", 0, 0, 0.7497], ["Se", "1b", "1/3", "2/3", 0.2819], ["Se", "1b", "1/3", "2/3", 0.4389]], "relaxed_in": "r²SCAN+rVV10", "before_relaxation": {"source": "a calculated one from the Alexandria database", "space_group": "P3m1", "cell": {"a": 3.397, "c": 22.322}, "sites": [["W", "1a", 0, 0, 0], ["W", "1a", 0, 0, 0.3625], ["Mo", "1b", "1/3", "2/3", 0.6758], ["Te", "1b", "1/3", "2/3", 0.0844], ["Te", "1b", "1/3", "2/3", 0.9156], ["Se", "1a", 0, 0, 0.602], ["Se", "1a", 0, 0, 0.7496], ["Se", "1b", "1/3", "2/3", 0.2883], ["Se", "1b", "1/3", "2/3", 0.4366]]}}, "values": {"formation_energy_eV_per_atom": -0.445, "energy_above_hull_meV_per_atom": 66, "cohesive_energy_eV_per_atom": 4.74, "band_gap_eV": 0.55, "gap_is_direct": true, "least_direct_gap_eV": 0.55, "density_g_per_cm3": 8.34, "volume_Å3_per_atom": 22.9, "magnetic_order": "none", "formation_energy_with_spin_orbit_eV_per_atom": -0.426, "band_gap_with_spin_orbit_eV": 0.32, "least_direct_gap_with_spin_orbit_eV": 0.32, "dimensions_of_bonding": 2, "is_polar": true, "nearest_neighbours_Å": {"Mo–Se": 2.54, "W–Se": 2.55, "W–Te": 2.7}, "neighbours": {"W1": "6 Te at 2.70 Å and 6 W at 3.38 Å [WTe₆ trigonal prism]", "W2": "6 Se at 2.55 Å and 6 W at 3.38 Å [WSe₆ trigonal prism]", "Mo": "6 Se at 2.54 Å and 6 Mo at 3.38 Å [MoSe₆ trigonal prism]", "Te1 and Te2": "3 W at 2.70 Å", "Se1 and Se2": "3 Mo at 2.54 Å", "Se3 and Se4": "3 W at 2.55 Å"}, "lowest_mixture_of_other_formulas": [{"formula": "WSe2", "space_group": "P6_3/mmc", "share_of_atoms": 0.667, "formation_energy_eV_per_atom": -0.614, "structure_is_from": "the Materials Project"}, {"formula": "MoTe2", "space_group": "P6_3/mmc", "share_of_atoms": 0.333, "formation_energy_eV_per_atom": -0.306, "structure_is_from": "the Materials Project"}], "energy_above_that_mixture_meV_per_atom": 66}, "notes_on_the_results": {"notes": ["With a gap as narrow as this crystal's, r²SCAN+rVV10 can put the wrong valley lowest, as it does in Ge.", "Through its 6 Te, W1 shares edges with 6 W. Through its 6 Se, W2 shares edges with 6 W. Through its 6 Se, Mo shares edges with 6 Mo.", "The strongest bonds, judged by their lengths, form layers, and the shortest contact between those is Se–Se at 3.77 Å.", "Another structure of this formula, one from the Materials Project in space group P-6m2, lies 26 meV per atom below the crystal. That structure has a formation energy of −0.472 eV per atom and 22.9 Å³ per atom, and is listed with 9 atoms in its primitive cell. On its own mesh of k-points, that structure's gap is 0.9 eV in r²SCAN+rVV10 (a full calculation, which looks between those k-points, may find it up to 1 eV narrower, or closed).", "No moments survive from a start with parallel spins.", "The band gap is direct, at H. The conduction bands are as low at K, to within 0.01 eV."]}, "run_times": {"relaxation_and_ground_state": ["The learned potential PET-MAD, first guess at the structure, which DFT may not use (9 atoms): 12 s on 4 vCPUs (Intel Xeon).", "Our DFT code, r²SCAN+rVV10 single point, 3 runs (9 atoms): from 15 s (49 k-points, spin-polarised) to 21 s (288 k-points) on 4 vCPUs (Intel Xeon), summing to 55 s.", "Our DFT code, r²SCAN+rVV10 relaxation, 3 runs (9 atoms): from 7 s (144 k-points, 2 steps) to 19 s (144 k-points, 7 steps) on 16 vCPUs, summing to 34 s.", "Our DFT code, r²SCAN+rVV10 single point with band energies (9 atoms, 144 k-points, bands at 102 k-points): 9 s on 16 vCPUs (AMD EPYC).", "Our DFT code, r²SCAN+rVV10 single point with band energies (9 atoms, 144 k-points, bands at 20 k-points): 17 s on 4 vCPUs (Intel Xeon).", "Our DFT code, r²SCAN+rVV10+SOC single point with band energies, 2 runs (9 atoms, 144 k-points): 14 s (bands at 12 k-points) and 17 s (with a search for the band edges over many further k-points) on 16 vCPUs (AMD EPYC).", "Together these used 25 vCPU-minutes."]}}